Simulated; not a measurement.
{"material": "anatase TiO₂ with 2 Sn for Ti in 8 formula units, with its cations in a quasi-random order, stress-free", "wanted": "its permittivity, soft modes and gap, as a capacitor's dielectric", "series": ["anatase TiO₂ with 2 M for Ti in 8 formula units, with its cations in a quasi-random order, stress-free: M changes", "anatase TiO₂ with n times 1 Sn for Ti, with its cations in a quasi-random order, stress-free: the share changes"], "method": "Plane-wave PAW DFT in VASP 6.6.1 (a patched build, r10), at 0 K and without spin, in a neutral periodic cell, Ti₆Sn₂O₁₆. It has a cutoff of 600 eV, mostly the GW potentials, a correction for Pulay stress, and 8 k-points, moved a quarter of a step off Γ. Its cations' order is the one in that cell whose pair correlations are nearest to a random alloy's. The learned potential PET-MAD searched for distortions from 34 shaken starts, and PBEsol relaxed its lowest minimum. Each functional relaxed the atoms and the lattice itself, and went on downhill wherever a vibration at Γ was unstable, alone or with a strain, whose stiffness was taken from the learned potential. So only distortions with this cell's period were tried. Force constants are by central differences: along all 69 directions in PBEsol, and along the soft and polar ones (15 in r²SCAN+rVV10 and 15 in the LDA) in the others, with PBEsol's between the rest. Optical permittivities and Born charges are by perturbation theory, which VASP doesn't have for meta-GGAs. So each permittivity that is labelled r²SCAN+rVV10 has that functional's structure and forces, but PBEsol's optical part and Born charges on that structure. For fields of 1 MV/cm, the atoms are relaxed at fixed strain under the field's forces on their zero-field Born charges, with the symmetry that the field leaves. Gaps are on a finer mesh through Γ. A hybrid's is for the r²SCAN+rVV10 structure, as PBEsol's gap there plus the hybrid's change from it on a coarse mesh. The dielectric-dependent hybrid is PBE0 with its share of exact exchange set to 1 over PBEsol's mean optical permittivity there.", "definitions": "Permittivities are relative and at fixed strain, for one domain with classical ions at 0 K, and have no part from moving walls, hopping defects or carriers. a, b and c are the conventional axes of the ideal anatase structure, as this cell deforms them. Where it shears them, values along a, b and c are along the three perpendicular directions that lie nearest to them. A mean is a third of the trace. A numerical range is for every force constant being 0.1 eV/Å² stiffer or softer, and a permittivity is given as over a value where a direction that carries a dipole is too flat to resolve. The permittivity between two fields is the change in electric displacement over the change in field, each applied to the relaxed cell. An axis's soft mode is the lowest transverse vibration that gives at least a tenth of the ions' permittivity along it, or else the one that gives most. Where several give about a tenth, a slight change in the forces can change which that is. A negative frequency is an imaginary one. A polar distortion is one that allows a polarisation which the ions on their ideal sites wouldn't, and may be only a dopant's off-centring. Shifts are from the nearest ideal sites, less the anions' mean shift. Their polarisation has no part from the electrons, and includes that of the atoms that move around a dopant or vacancy, which isn't ferroelectricity. Space groups hold within 0.012 Å, and coordinations are Hoppe's effective ones. A cell's framework is the bonds of the cations on Ti's sites, up to 1.3 times each one's mean length. The cell counts as its phase while it keeps most of the ideal framework's bonds, gains few others, and keeps roughly its shape, so it may be tilted, distorted, or rebuilt around a dopant.", "known_errors": ["Against measurements, where the first method is judged by marks that were set beforehand. In these checks alone, a cell with any polar distortion counts as having a 1/ε of 0, since none of the measured crystals is ferroelectric.", "1/ε of rutile, anatase, SnO₂ and GeO₂ at room temperature, in r²SCAN+rVV10, PBEsol and the LDA: 7 values are off by a mean 27%, 31% and 21%, or with signs −23%, −31% and −19% (mark 20%). That misses.", "1/ε of rutile, titanates and BaZrO₃ under 50 K, in r²SCAN+rVV10, PBEsol and the LDA: 6 values are off by a mean 32%, 49% and 31%, or with signs −27%, −49% and −2.7% (mark 20%). That misses.", "1/ε between undoped oxides or their axes, in r²SCAN+rVV10, PBEsol and the LDA: 20 changes are off by 23%, 24% and 26% of their mean size (mark 50%); the sign is right in 20, 20 and 20 of 20 (mark 80%). That passes. Scored again afterwards, with each polar cell's own permittivity: 20 changes are off by 24%, 26% and 26% of their mean size; the sign is right in 20, 19 and 20 of 20.", "1/ε with doping or alloying, in rutile, perovskites and MgO, where Al in rutile has only a sign, in r²SCAN+rVV10, PBEsol and the LDA: 7 changes are off by 132%, 122% and 136% of their mean size (mark 50%); the sign is right in 8, 5 and 7 of 10 (mark 80%). That misses. Scored again afterwards, with each polar cell's own permittivity: 7 changes are off by 62%, 72% and 63% of their mean size; the sign is right in 8, 6 and 7 of 10.", "SrTiO₃'s permittivity between ±1 MV/cm at room temperature, from a fit that is probably extrapolated, and which of two directions in rutile a field lowers more, in r²SCAN+rVV10, PBEsol and the LDA: 1 value is off by 39%, 54% and 17%, or with signs 39%, 54% and 17% (mark 30%); the sign is right in 1, 1 and 1 of 1 (mark 100%). That misses.", "Undoped oxides' soft modes at room temperature, in r²SCAN+rVV10, PBEsol and the LDA: 11 values are off by a mean 17%, 27% and 15%, or with signs −14%, −27% and −9% (mark 15%). That misses.", "Undoped oxides' lattice constants at room temperature, in r²SCAN+rVV10, PBEsol and the LDA: 12 values are off by a mean 0.2%, 0.3% and 1.2%, or with signs −0.2%, −0.3% and −1.2% (mark 0.5%). That passes.", "Undoped oxides' optical permittivity, which for the first method is PBEsol's on its structure, in r²SCAN+rVV10, PBEsol and the LDA: 7 values are off by a mean 15%, 16% and 15%, or with signs 15%, 16% and 15% (mark 10%). That misses.", "Undoped oxides' gaps, mostly optical ones, in HSE06, the dielectric-dependent hybrid, r²SCAN+rVV10, PBEsol and the LDA: 18 values are off by a mean 8%, 6%, 29%, 42% and 40%, or with signs −2.6%, 3.0%, −29%, −42% and −40% (mark 10%); 11 changes are off by 38%, 20%, 38%, 48% and 43% of their mean size (mark 50%); the sign is right in 10, 11, 10, 9 and 10 of 11 (mark 80%). That passes.", "A ferroelectric cell's permittivity is that of one frozen domain. So a dopant or strain that makes it more polar can lower it here, and yet raise it at room temperature, by bringing the Curie point nearer. No such permittivity has a check against measurements.", "A finer k-mesh moved a soft mode's force constant by up to 0.1 eV/Å² in rutile, anatase and SrTiO₃, which is about 3% of a permittivity of 100, and 30% of one of 1,000. Equivalent axes can differ by as much. Four cases were repeated whole on finer meshes, which moved their gaps by under 1%.", "In the first 63 repeats in Quantum ESPRESSO, with other potentials, PBEsol's 1/ε differed by a median 3%. Soft crystals differed more: KTaO₃'s permittivity was about 330 here and 2,500 there, and BaO's 109 and 75.", "A doped cell is one arrangement, and not an average over them. So the arrangement, and the cell's shape, can decide the sign of a change, and of a trend with the share.", "The learned potential slightly favours polar forms. Of the first 135 cells that were searched again from another seed, two ended lower, by 1 and 4 meV per formula unit. "], "static_permittivity_along_a_b_c": {"r²SCAN+rVV10": [53.9, 42.5, 20.2], "PBEsol": [62.4, 46.4, 20.5], "LDA": [47.4, 37.6, 19.2]}, "mean_static_permittivity": {"r²SCAN+rVV10": 38.9, "PBEsol": 43.1, "LDA": 34.8}, "optical_permittivity_along_a_b_c": {"PBEsol on the r²SCAN+rVV10 structure": [6.0, 5.83, 5.62], "PBEsol": [6.0, 5.81, 5.62], "LDA": [6.0, 5.81, 5.6]}, "along a (the most polarisable axis in PBEsol)": {"static_permittivity's_numerical_range": {"r²SCAN+rVV10": [52.7, 55.1], "PBEsol": [60.7, 64.3], "LDA": [46.5, 48.4]}, "permittivity_between_fields_of_±1_MV_per_cm": {"r²SCAN+rVV10": 52.8, "PBEsol": 59.7, "LDA": 46.5}, "polarisation_gained_in_each_field_uC_per_cm2": {"r²SCAN+rVV10": [4.58, 4.58], "PBEsol": [5.2, 5.2], "LDA": [4.03, 4.03]}, "energy_stored_in_each_field_J_per_cm3": {"r²SCAN+rVV10": [2.25, 2.25], "PBEsol": [2.52, 2.52], "LDA": [1.99, 1.99]}}, "soft_mode_along_a_b_c_per_cm": {"r²SCAN+rVV10": [135, 57, 318], "PBEsol": [122, 54, 307], "LDA": [139, 54, 323]}, "its_share_of_the_ions'_permittivity": {"r²SCAN+rVV10": [0.53, 0.13, 0.41], "PBEsol": [0.58, 0.15, 0.37], "LDA": [0.46, 0.12, 0.35]}, "the_cell's_lowest_and_highest_optical_vibration_per_cm": {"PBEsol": [54, 796]}, "gap_eV": {"r²SCAN+rVV10": 2.67, "PBEsol": 2.27, "LDA": 2.26, "HSE06": 3.83, "dielectric-dependent hybrid": 3.84}, "dielectric-dependent_hybrid's_share_of_exact_exchange": 0.172, "space_group": {"r²SCAN+rVV10": "C2/m", "PBEsol": "C2/m", "LDA": "C2/m"}, "a_b_c_A": {"r²SCAN+rVV10": [3.806, 3.825, 9.826], "PBEsol": [3.799, 3.825, 9.888], "LDA": [3.77, 3.794, 9.809]}, "angles_deg": {"r²SCAN+rVV10": [90.0, 90.0, 90.0], "PBEsol": [90.0, 90.0, 90.0], "LDA": [90.0, 90.0, 90.0]}, "volume_per_formula_unit_A3": {"r²SCAN+rVV10": 35.76, "PBEsol": 35.93, "LDA": 35.07}, "mean_polar_shift_of_Ti_along_a_b_c_A": {"r²SCAN+rVV10": [0.0, 0.0, 0.0], "PBEsol": [0.0, 0.0, 0.0], "LDA": [0.0, 0.0, 0.0]}, "what_explains_them_in_r²SCAN+rVV10": {"by_element": {"Ti": {"mean_bond_A": 1.952, "shortest_bond_A": 1.892, "coordination": 5.9, "largest_shift_A": 0.07, "mean_PBEsol_born_charge_along_a_b_c_e": [6.16, 6.0, 5.31]}, "Sn": {"mean_bond_A": 2.039, "shortest_bond_A": 2.018, "coordination": 6.0, "largest_shift_A": 0.04, "mean_PBEsol_born_charge_along_a_b_c_e": [4.73, 4.82, 4.7]}, "O": {"largest_shift_A": 0.13, "mean_PBEsol_born_charge_along_a_b_c_e": [-2.9, -2.85, -2.58]}}, "framework's_bonds": {"ideal": 48, "lost": 0, "new": 0}, "valence_edge": {"over_the_mean_potential_at_the_oxygen_cores_eV": 122.23, "elements'_shares": {"O": 0.95}}, "conduction_edge": {"over_the_mean_potential_at_the_oxygen_cores_eV": 124.89, "elements'_shares": {"Ti": 0.98}}}, "changes": {"from": "anatase TiO₂, stress-free", "1000 over the mean static permittivity": {"r²SCAN+rVV10": 4.7, "PBEsol": 3.9, "LDA": 6.4, "methods_agree_on_the_sign": "yes"}, "the permittivity between fields of ±1 MV/cm along the most polarisable axis": {"r²SCAN+rVV10": -4.5, "PBEsol": -2.9, "LDA": -6.6, "methods_agree_on_the_sign": "yes"}, "the gap, in eV": {"r²SCAN+rVV10": 0.12, "PBEsol": 0.13, "LDA": 0.15, "HSE06": 0.14, "dielectric-dependent hybrid": 0.34, "methods_agree_on_the_sign": "yes"}}, "r²SCAN+rVV10_structure": {"cell_A": [[3.806, 3.825, 0.0], [3.806, -3.825, 0.0], [0.0, 0.001, -9.826]], "fractional_positions": {"Ti": "0.0030 0.5025 0.4936; 0.4975 0.9970 0.4936; 0.2470 0.2475 0.2564; 0.0049 0.9951 0.0053; 0.2451 0.7549 0.7447; 0.7525 0.7530 0.2564", "Sn": "0.7506 0.2494 0.7462; 0.4994 0.5006 0.0038", "O": "0.9994 0.4994 0.2946; 0.0062 0.5082 0.6962; 0.0074 0.9926 0.7976; 0.5006 0.0006 0.2946; 0.2438 0.2418 0.0538; 0.2506 0.2506 0.4554; 0.4918 0.9938 0.6962; 0.0015 0.9985 0.2124; 0.2485 0.7515 0.5376; 0.2426 0.7574 0.9524; 0.4916 0.5084 0.7935; 0.7515 0.2485 0.5350; 0.7582 0.7562 0.0538; 0.7494 0.7494 0.4554; 0.7584 0.2416 0.9565; 0.4985 0.5015 0.2150"}}, "run_times": ["a search with the learned potential PET-MAD (24 atoms): 72 s on 16 vCPUs (Intel Xeon).", "PBEsol relaxation in VASP, 2 runs (24 atoms): 203 to 251 s each on 16 vCPUs (AMD EPYC, Intel Xeon).", "PBEsol forces on displaced atoms in VASP, 2 runs (24 atoms): 859 to 1,516 s each on 16 vCPUs (AMD EPYC, Intel Xeon).", "r²SCAN+rVV10 relaxation in VASP (24 atoms): 850 s on 16 vCPUs (Intel Xeon).", "PBEsol permittivity and Born charges by perturbation theory in VASP, 2 runs (24 atoms): 829 to 1,109 s each on 16 vCPUs (AMD EPYC, Intel Xeon).", "r²SCAN+rVV10 forces on displaced atoms in VASP, 2 runs (24 atoms): 1,259 to 1,316 s each on 16 vCPUs (AMD EPYC, Intel Xeon).", "r²SCAN+rVV10 relaxation under constant forces in VASP (24 atoms): 679 s on 16 vCPUs (AMD EPYC).", "r²SCAN+rVV10 levels on a fine mesh in VASP (24 atoms): 586 s on 16 vCPUs (AMD EPYC).", "PBEsol relaxation under constant forces in VASP (24 atoms): 188 s on 16 vCPUs (AMD EPYC).", "PBEsol levels on a fine mesh in VASP, 2 runs (24 atoms): 320 to 342 s each on 16 vCPUs (AMD EPYC).", "LDA relaxation in VASP (24 atoms): 251 s on 16 vCPUs (AMD EPYC).", "LDA forces on displaced atoms in VASP (24 atoms): 599 s on 16 vCPUs (AMD EPYC).", "LDA permittivity and Born charges by perturbation theory in VASP (24 atoms): 574 s on 16 vCPUs (AMD EPYC).", "LDA relaxation under constant forces in VASP (24 atoms): 206 s on 16 vCPUs (AMD EPYC).", "LDA levels on a fine mesh in VASP (24 atoms): 296 s on 16 vCPUs (AMD EPYC).", "HSE06 single point in VASP (24 atoms): 696 s on 32 vCPUs (AMD EPYC).", "dielectric-dependent hybrid single point in VASP (24 atoms): 587 s on 32 vCPUs (AMD EPYC)."]}